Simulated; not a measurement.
{"formula": "BiAlO3", "space_group": "R3c", "property": "point defect", "of": {"defect": "O vacancy"}, "method": {"name": "HSE06 supercell at one k-point, with the atoms held where r²SCAN left them after a search in PBEsol, and corrected for its size", "program": "VASP 6.6.1, with our DFT code for the band gap and the permittivities, and pydefect 0.10.1 for the correction", "known_error": "Seven anion vacancies' levels were 0.5 eV from measured ones on average."}, "notes": ["Charges from +2 to −4 were calculated, in a supercell of 80 atoms whose images lie 10.7 Å apart. There, at one mean-value k-point, away from Γ, VASP relaxed 19 defect structures with PBEsol, and then, with r²SCAN, the best at each charge that the defect held. A relaxation stops, often at its first step in the second functional, once it is predicted to gain under 4 meV more in the first or 8 meV in the second, and that gain is counted. One that runs out of steps may have up to 50 meV left. The size correction (after Kumagai and Oba) uses a static permittivity of 30 to 56 by axis.", "A charge more negative than −2 would be unusual for this defect, and isn't counted.", "Only the nearest neighbours are listed, so longer bonds may be left out.", "In such a compound of Bi, HSE06's gap may be too wide as well as too narrow, and the levels' depths err with it.", "The remaining notes are on the crystal's structure and ground state.", "The measured crystal that matches it was made under high pressure, and may be only metastable at normal pressure.", "A real form can lie above another if it is made at high pressure or temperature. DFT can also misrank two forms, as r²SCAN puts rutile above anatase, and hcp Co above bcc.", "With spin–orbit coupling a gap in r²SCAN is usually too narrow, so it needn't be nearer the real one than the gap without."], "caution": "Some of these results are doubtful; see the notes after them.", "structure": {"cell": {"a": 5.373, "c": 13.358}, "sites": [["Bi", "6a", 0, 0, 0], ["Al", "6a", 0, 0, 0.2241], ["O", "18b", 0.1352, 0.3445, 0.295]], "relaxed_in": "r²SCAN", "starting_structure": "a measured one from the Crystallography Open Database"}, "values": {"host_band_gap_eV": 4.14, "stable_charges": [2, 0, -2], "further_charges_may_be_stable": true, "transition_levels": [{"charges": "+2/0", "above_valence_band_eV": 2.85, "below_conduction_band_eV": 1.29}, {"charges": "0/-2", "above_valence_band_eV": 3.78, "below_conduction_band_eV": 0.36}]}, "ground_state": {"method": "r²SCAN", "program": "our DFT code", "energy_above_hull_meV_per_atom": 53, "magnetic_order": "none"}, "notes_on_the_results": {"notes": ["VASP then ran HSE06 on seven of the defect's structures and on the perfect cell, with the atoms held. Those are the states that were stable in r²SCAN or might become so, and the hybrid hasn't tested any other charge. The valence-band top is the perfect cell's highest level, moved by r²SCAN's step from its k-point to the true top, and the gap of 4.1 eV is HSE06's by our DFT code. These values leave out spin–orbit coupling, which narrows the ground state's gap by 0.43 eV.", "As the Fermi level rises through the gap, the defect's charge seems to go from +2 to 0, then −2, then −4. (+2/0) lies 2.85 eV above the valence-band top and 1.29 eV below the conduction-band bottom. It takes more than one electron at once (negative U), and there the charge +1 lies 0.20 eV higher. (0/−2) lies 3.78 eV above the valence-band top and 0.36 eV below the conduction-band bottom. It takes more than one electron at once (negative U), and there the charge −1 lies 0.23 eV higher. (−2/−4) isn't settled, and came out 4.13 eV above the valence-band top and 0.01 eV below the conduction-band bottom. It takes more than one electron at once, but there the charge −3 lies 0.08 eV higher, so near that a negative U isn't shown.", "Counting from the valence-band top, the study from r²SCAN's energies, in the same gap, has (+2/0) at 2.98 eV; (0/−2) at 3.92 eV.", "At a charge of +2, its 2 nearest Al (at first 1.87 to 1.98 Å away) move about 0.25 Å outwards. At a charge of 0, its 2 nearest Al (at first 1.87 to 1.98 Å away) move about 0.2 Å outwards. At a charge of −2, its 2 nearest Al (at first 1.87 to 1.98 Å away) move about 0.25 Å outwards. At a charge of −4, one Bi atom nearby moves 1.0 Å towards the site, and then has 2 Al at 2.76 to 2.79 Å, 9 O at 2.81 to 3.32 Å and 2 Bi at 2.92 Å, while one other Bi atom moves 0.6 Å towards the site.", "That near the conduction-band bottom, and at so high a charge, (−2/−4) may not lie in the gap at all, given the error of the correction for the cell's size. At a charge of −4 the defect has more electrons than its kind usually holds. The extra electrons may be trapped on the host's atoms beside it, and no run shows whether they would be lower if trapped far away.", "The remaining notes are on the crystal's structure and ground state.", "Another structure of this formula, one built by analogy with a form of BiGaO₃, in space group Pcca, lies 7 meV per atom below the crystal.", "Without spin–orbit coupling, a wide gap in r²SCAN of an oxide of Bi is typically within about 10% of the measured edge of absorption."]}, "run_times": {"this_property": ["Our DFT code, r²SCAN single point (10 atoms, 108 k-points): 6 s on 4 vCPUs (AMD EPYC).", "Our DFT code, HSE06 single point with band energies (10 atoms, 4×4×4 k-mesh, bands at 1 k-point): 13 s on 16 vCPUs (AMD EPYC).", "Our DFT code, r²SCAN single point with band energies (10 atoms, 196 k-points, bands at 4 k-points): 8 s on 4 vCPUs (AMD EPYC).", "Our DFT code, r²SCAN DFPT Γ-point phonons, permittivity and Born charges with their ground state (10 atoms, 108 k-points, further k-points of its own for the field's response): 13 s on 16 vCPUs (AMD EPYC).", "pydefect, finite-size charge corrections, 28 runs: 2 to 3 s each on 4 vCPUs, summing to 68 s.", "Its runs, timed or not, include those on the perfect crystal, and the semilocal search for the defect's structures."]}}